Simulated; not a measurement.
{"property": "binding of a point defect to a dislocation", "host": "BN", "host_structure": "zinc-blende", "dislocation": "perfect screw dislocation", "burgers_vector": "1/2⟨110⟩, 2.55 Å long", "line": "⟨110⟩", "form": "another bonding, which relaxed from the start 'shuffle set, in the middle of a six-membered ring' (rings as seen along the line)", "defect": "interstitial F", "series": ["Interstitials at the perfect screw dislocation (glide set) in c-BN, by defect", "Interstitial F at the dislocations of c-BN, by dislocation"], "definition": "The defect's energy in the perfect crystal less that at its best place found at the core, each over the same cell without it, so that a positive value means attraction. The defect is defined by the atoms added and removed, and may take any shape. The main value has the Fermi level at the middle of each method's own gap, and on each side the charge that HSE06 makes stable there, among those found. The cores' own bands keep their filling.", "cell": "A periodic cell of 576 atoms, 10.2 Å long along the line, has two straight dislocations of opposite sign. Each lies 13 Å from the nearest other, and the cell was strained to cancel its mean stress, except along the line. They were begun undissociated, and the cell is too small for widely split partials. One dislocation takes the defect.", "method": "Plane-wave PAW DFT in our DFT code, at 0 K, with no vibrations or spin–orbit coupling. Every run has a cutoff of 330 eV (the middle of its fade, and below the program's default for many elements) and Gaussian smearing of 0.01 eV. r²SCAN relaxed the structures, at its own lattice. The values in HSE06 and a dielectric-dependent r²SCAN hybrid (22.4% exact exchange, which is 1/ε∞ in r²SCAN) are single points on those. Each supercell's energy follows our DFT code's search for lower electronic states, magnetic ones included. The reference is a perfect supercell of 576 atoms with the same length along the line. Forces are under 0.02 eV/Å, at the k-point (¼, ¼, ¼). Charged cells have Kumagai and Oba's correction, with r²SCAN's static permittivity (a mean of 6.9), and the two cells are aligned by the potential at the atoms farthest from the cores. A charge counts only where our own test finds its carriers bound to the defect, and not spread through the cell or along a core. A carrier that only a hybrid's own relaxation would trap is missed.", "search": "At the core the learned potential PET-MAD made 91 relaxations, from unlike hollows and other places and from random leaps. At each charge of the main search another learned potential relaxed 71 starts. DFT relaxed 19 structures: the lowest of those, and at other charges its own lowest and some with a bond opened. The perfect crystal was searched likewise, with 12 in DFT.", "known_errors": "This kind of calculation missed its small check against measurements. In Si, r²SCAN binds neutral O 44% and neutral B 90% more strongly than measured, and neutral Au 53% more weakly, though measurements average over sites. A weaker check of sites, mostly against images of nitride alloys, passed with 9 of 10: in eight cases in GaN, AlN and diamond (four from one experiment) r²SCAN puts the solute on the observed side of the core, as its size alone would, and in GaN it picks the dislocation that gathers more Al, but not the one that gathers more Mg. Binding energies in other hosts, and the charge levels, are unchecked. In 15 repeats, a cell with 1.8 times the atoms changed r²SCAN's binding by 0.025 eV (3%) on average, and by up to 0.08 eV (20%) for a charged dopant in GaAs. In 5, a longer line changed it by 0.016 eV (1%) on average. In 29 random cases, two searches from different seeds, one twice as wide and neither with exchanges of atoms, gave main values within 0.05 eV in 25. For a vacancy and an interstitial in SiC they differed by 0.6 and 0.7 eV (19 and 66%). In 6 cases the energy at some charge differed by over 0.1 eV, so the other charges and the levels are less sure. On 67 bindings in 14 semiconductors, r²SCAN in VASP differed by 0.024 eV (2%) on average, and at most by 0.18 eV (43%), for Cu in InP. That leaves out five in which VASP ended in another spin state, and those in which it gave no value. In 58 tests of r²SCAN, PBEsol and RPBE on small cells, these settings gave forces within 0.5% of those at 600 eV with the default cores.", "charge": {"at_the_core": 1, "in_the_perfect_crystal": 0}, "binding_energy_eV": {"r²SCAN": 6.71, "HSE06": 7.04, "dielectric-dependent r²SCAN hybrid": 6.96}, "agreement": "All find attraction. They span 0.33 eV, or 5% of their mean size.", "by_charge": {"+3": {"r²SCAN at the core": "leaves holes in a band", "r²SCAN in the perfect crystal": "not calculated"}, "+2": {"r²SCAN at the core": "leaves holes in a band", "r²SCAN in the perfect crystal": "not calculated"}, "+1": {"r²SCAN at the core": "2 B at 1.41–1.48 Å, 0.0 μB", "r²SCAN in the perfect crystal": "1 N + 1 B at 1.37–1.38 Å, 0.0 μB", "binding_eV": {"r²SCAN": 7.1, "HSE06": 7.14}}, "0": {"r²SCAN at the core": "2 B at 1.41–1.48 Å, 1.0 μB", "r²SCAN in the perfect crystal": "1 B at 1.29 Å, 1.0 μB", "binding_eV": {"r²SCAN": 6.03, "HSE06": 6.1}}, "−1": {"r²SCAN at the core": "2 B at 1.42–1.47 Å, 0.0 μB", "r²SCAN in the perfect crystal": "4 B + 6 N at 1.59–1.97 Å, 0.0 μB", "binding_eV": {"r²SCAN": 5.84, "HSE06": 5.99}}, "−2": {"r²SCAN at the core": "1 B at 1.37 Å, 1.0 μB, but not stable while the clean core is neutral, so the core itself may hold these carriers", "r²SCAN in the perfect crystal": "not calculated"}, "−3": {"r²SCAN at the core": "1 B at 1.35 Å, 0.0 μB, but not stable while the clean core is neutral, so the core itself may hold these carriers", "r²SCAN in the perfect crystal": "leaves electrons in a band"}}, "charge_levels": {"about": "Transitions between the charges that count, in eV above the perfect crystal's valence edge, so with no shallow, hydrogen-like ones. HSE06 has only the charges that r²SCAN makes stable, or nearly so, in or near its gap, at the core or in the crystal. The core's are given only within the window in which the clean core stays neutral, as judged by the clean array's bands and by opening or forming a bond to trap two carriers, with like trials of one.", "r²SCAN": {"crystal's_gap": 5.0, "in_the_perfect_crystal": {"+1/0": 2.11, "0/−1": 3.24}, "window": [1.66, 3.68], "at_the_core": {"+1/0": 3.18, "0/−1": 3.42}, "binding_eV_with_the_Fermi_level_at_the_window's_ends": [7.1, 5.84]}, "HSE06": {"crystal's_gap": 5.79, "in_the_perfect_crystal": {"+1/0": 2.79, "0/−1": 3.85}, "window": [1.71, 4.51], "at_the_core": {"+1/0": 3.83, "0/−1": 3.96}, "binding_eV_with_the_Fermi_level_at_the_window's_ends": [7.14, 5.99]}}, "by_place": {"about": "r²SCAN's binding at each unlike place that it relaxed, with the charge −1 there and in the perfect crystal.", "columns": ["x from the core's middle (Å)", "y", "the clean site's volume (% over the crystal's)", "nearest atoms", "binding (eV)"], "rows": [[1.3, 2.0, 3.7, "2 B at 1.42–1.47 Å", 5.84], [-0.7, 2.3, 3.1, "1 B at 1.30 Å", 5.62], [-0.5, 0.4, 8.0, "2 B at 1.35–1.36 Å", 5.45], [0.7, 2.2, 3.2, "2 B at 1.35–1.39 Å", 5.17], [-1.6, 0.0, 4.8, "1 B at 1.39 Å", 5.04]]}, "structures_in_r²SCAN": {"about": "Of the main states. Atoms are given in Å from the guest, with z along the line, and at the core y normal to {111}. The crystal's nearest neighbours are 1.56 Å apart. An interstitial's clean site is the six nearest atoms of the clean cell. A Löwdin charge depends on its basis, and suits only a comparison of the two places.", "clean_core": {"period_ang": 2.55, "in_5.11_ang_of_line": {"rings_of_3_4_5_or_7_atoms": {}, "atoms_without_their_four_usual_neighbours": {"B bonded to 3 N": 2, "N bonded to 3 B": 2}}, "shortest_and_longest_bonds_ang": {"B–N": [1.35, 1.72]}, "least_and_greatest_bond_angle_deg": [99, 122]}, "at_the_core": {"ang_from_the_core's_middle": 2.4, "clean_site's_Voronoi_volume_percent_over_the_crystal's": 3.7, "electron's_potential_energy_at_the_clean_site_over_the_far_atoms'_eV": -0.02, "nearest_atoms": "2 B at 1.41–1.48 Å", "host_atoms_that_moved_over_0.3_bonds": 2, "Lowdin_charge_e": -0.14, "moment_added_to_the_cell_muB": 0.0, "charge_correction_eV": 0.16, "atoms": ["F 0.00 0.00 0.00", "B -0.51 0.48 1.22", "B -0.49 0.41 -1.34", "N 0.60 -0.41 -1.83", "N 0.43 -0.20 2.09", "N -0.37 1.97 1.02", "N -1.89 -0.14 -1.25", "B 2.10 0.28 -0.91", "N -1.91 -0.11 1.32", "B 0.60 -1.91 -1.29", "B 0.54 -1.81 1.54", "N -0.35 1.89 -1.55", "N 1.32 -2.27 0.13", "B -2.64 0.40 0.04", "B 1.91 0.31 1.89", "N 2.67 -0.25 0.42", "B -1.11 2.47 -0.21", "N 1.94 1.81 -0.62", "B -1.89 -1.66 -1.10", "B 1.17 2.39 0.80"]}, "in_the_perfect_crystal": {"nearest_atoms": "1 B at 1.29 Å", "host_atoms_that_moved_over_0.3_bonds": 2, "Lowdin_charge_e": -0.21, "moment_added_to_the_cell_muB": 1.0, "guest's_Hirshfeld_moment_muB": 0.15, "relaxation_volume_from_the_cell's_pressure_ang3": 12.1, "atoms": ["F 0.00 0.00 0.00", "B -0.45 -1.21 0.00", "N -0.58 1.56 0.00", "B 0.98 1.59 0.00", "N 0.26 -1.45 1.36", "N 0.26 -1.45 -1.36", "B 1.70 -0.74 1.28", "B 1.70 -0.74 -1.28", "N 1.69 0.89 1.27", "N 1.69 0.89 -1.27", "N -1.97 -1.30 0.00", "B -1.27 1.53 1.30", "B -1.27 1.53 -1.30", "B -0.50 -0.75 2.54", "B -0.50 -0.75 -2.54", "N -0.49 0.87 2.52", "N -0.49 0.87 -2.52", "N 2.43 -1.24 0.00"]}}, "run_times": ["r²SCAN relaxation of the host alone in the dipole's cell, with a search for lower electronic states, in our DFT code (576 atoms): 15 s on one H100.", "a search of a defect's sites and shapes, with the learned potential PET-MAD, 2 runs (576 atoms): 626 to 1,172 s each on 16 vCPUs (AMD EPYC 9755).", "r²SCAN relaxation of the defect in the dipole's cell, with a search for lower electronic states, in our DFT code, 19 runs (577 atoms): 15 to 79 s each on one H100.", "relaxations with a learned potential, and not DFT, 12 runs (577 atoms): 10 to 42 s each on one shared H100.", "r²SCAN relaxation of the host after the guest has left, in the dipole's cell, with a search for lower electronic states, in our DFT code, 11 runs (576 atoms): 15 to 23 s each on one H100.", "HSE06 single point of the defect in the dipole's cell, with a search for lower electronic states, in our DFT code, 4 runs (577 atoms): 24 to 25 s each on one H100.", "HSE06 single point of the host alone in the dipole's cell, with a search for lower electronic states, in our DFT code (576 atoms): 22 s on one H100.", "r²SCAN relaxation of carriers that the clean core traps, in the dipole's cell, with a search for lower electronic states, in our DFT code, 8 runs (576 atoms): 23 to 86 s each on one H100.", "HSE06 single point of carriers that the clean core traps, in the dipole's cell, with a search for lower electronic states, in our DFT code (576 atoms): 24 s on one H100.", "dielectric-dependent r²SCAN hybrid single point of the defect in the dipole's cell, with a search for lower electronic states, in our DFT code (577 atoms): 30 s on one H100.", "dielectric-dependent r²SCAN hybrid single point of the host alone in the dipole's cell, with a search for lower electronic states, in our DFT code (576 atoms): 36 s on one H100.", "r²SCAN relaxation of the host alone in the perfect supercell, with a search for lower electronic states, in our DFT code (576 atoms): 13 s on one H100.", "r²SCAN relaxation of the defect in the perfect supercell, with a search for lower electronic states, in our DFT code, 12 runs (577 atoms): 16 to 29 s each on one H100.", "HSE06 single point of the defect in the perfect supercell, with a search for lower electronic states, in our DFT code, 3 runs (577 atoms): 23 to 24 s each on one H100.", "HSE06 single point of the host alone in the perfect supercell, with a search for lower electronic states, in our DFT code (576 atoms): 31 s on one H100.", "dielectric-dependent r²SCAN hybrid single point of the defect in the perfect supercell, with a search for lower electronic states, in our DFT code (577 atoms): 30 s on one H100.", "dielectric-dependent r²SCAN hybrid single point of the host alone in the perfect supercell, with a search for lower electronic states, in our DFT code (576 atoms): 41 s on one H100."]}